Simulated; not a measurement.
{"formula": "La2Mo2Ge2C", "space_group": "C2/m", "property": "relaxed structure and formation energy", "method": {"name": "r²SCAN", "program": "dft", "known_error": "On alloys and other crystals with few anions or none in our tests, it missed measured formation enthalpies by 0.05 eV per atom and volumes by 1.5% on average. Its competing phases and elements may have used any of our builds. Put on one zero, their energies agreed within 0.13 meV per atom in nine of ten, but about one magnetic run in fifty ended in another state."}, "notes": ["A learned potential took the relaxation's first steps, and DFT finished it. No distortion of lower symmetry was looked for, except any that an order of spins or orbitals brings, so the crystal may be unstable against one.", "The hull is built from a list of measured and predicted phases of these elements, in the same method. Most of those were relaxed by a learned potential and then loosely by DFT, which in a few left the potential's cell as it was.", "In our tests the cohesive energies of 22 transition metals missed by 0.4 eV per atom on average, and a compound carries its elements' errors in proportion.", "The states at the Fermi level are averaged over about 0.1 eV.", "Our list of phases has no other structure of this formula, so none was compared."], "values": {"formation_energy_eV_per_atom": -0.566, "energy_above_hull_meV_per_atom": 29, "cohesive_energy_eV_per_atom": 5.49, "band_gap_eV": 0.0, "states_at_fermi_level_per_eV_per_atom": 0.28, "unenhanced_sommerfeld_coefficient_mJ_per_K2_per_mol_of_atoms": 0.65, "density_g_per_cm3": 7.39, "volume_Å3_per_atom": 20.14, "magnetic_order": "none", "dimensions_of_bonding": 3, "is_polar": false, "nearest_neighbours_Å": {"Mo–C": 2.03, "Mo–Ge": 2.61, "La–C": 2.76}, "neighbours": {"La": "2 C at 2.76 Å (93° apart), 5 Ge (1 at 3.14, 2 at 3.21 and 2 at 3.25 Å), 6 Mo at 3.41 to 3.90 Å and 5 La (1 at 3.81, 2 at 3.93 and 2 at 4.01 Å)", "Mo": "1 C at 2.03 Å, 3 Ge (2 at 2.61 and 1 at 2.62 Å), 2 Mo at 2.79 Å and 5 La (2 at 3.41, 2 at 3.45 and 1 at 3.55 Å)", "Ge": "3 Mo (2 at 2.61 and 1 at 2.62 Å), 1 Ge at 2.84 Å and 5 La (1 at 3.14, 2 at 3.21 and 2 at 3.25 Å)", "C": "2 Mo at 2.03 Å (180° apart) and 4 La at 2.76 Å [CMo₂La₄ octahedron]"}, "lowest_mixture_of_other_formulas": [{"formula": "LaGe", "space_group": "Cmcm", "share_of_atoms": 0.571, "formation_energy_eV_per_atom": -0.942, "structure_is_from": "the Materials Project"}, {"formula": "Mo2C", "space_group": "Pbcn", "share_of_atoms": 0.429, "formation_energy_eV_per_atom": -0.132, "structure_is_from": "the Materials Project"}], "energy_above_that_mixture_meV_per_atom": 29}, "structure": {"cell": {"a": 11.371, "b": 4.005, "c": 7.532, "beta": 124.73}, "sites": [["La", "4i", 0.4269, 0, 0.7008], ["Mo", "4i", 0.2011, 0, 0.0716], ["Ge", "4i", 0.1443, 0, 0.6824], ["C", "2a", 0, 0, 0]], "relaxed_in": "r²SCAN", "before_relaxation": {"source": "a calculated one from the Alexandria database", "space_group": "C2/m", "cell": {"a": 11.421, "b": 4.005, "c": 7.539, "beta": 124.72}, "sites": [["La", "4i", 0.4271, 0, 0.7025], ["Mo", "4i", 0.2011, 0, 0.0725], ["Ge", "4i", 0.1427, 0, 0.6796], ["C", "2a", 0, 0, 0]]}}, "notes_on_the_results": {"notes": ["The formation energy is relative to double hcp La, bcc Mo, diamond Ge and graphite.", "No lower state came from starting with parallel or opposed spins.", "Its electrons could fill whole bands, but these overlap the next by at least 0.75 eV."]}, "run_times": {"relaxation_and_ground_state": ["The learned potential PET-MAD, first guess at the structure, which DFT may not use (7 atoms): 11 s on 4 vCPUs (Intel Xeon).", "r²SCAN single point, 9 runs (7 atoms): from 10 s (240 k-points, light settings) to 27 s (240 k-points, spin-polarised, light settings) on 4 vCPUs, summing to 2.7 min.", "r²SCAN single point, 5 runs: from 8 s (14 atoms, 120 k-points, spin-polarised, light settings) to 17 s (14 atoms, 144 k-points, spin-polarised, light settings) on 16 vCPUs (AMD EPYC), summing to 57 s.", "r²SCAN relaxation (7 atoms, 288 k-points, 7 steps): 14 s on 16 vCPUs (AMD EPYC).", "r²SCAN single point with band energies, 2 runs (7 atoms, 360 k-points): 11 s (bands at 418 k-points) and 20 s (bands at 1,519 k-points) on 16 vCPUs (AMD EPYC).", "r²SCAN single point with band energies, 2 runs (7 atoms, 360 k-points, bands at 25 k-points): 19 s each on 4 vCPUs (Intel Xeon).", "Together these used 41 vCPU-minutes."]}}